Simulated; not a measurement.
{"formula": "Ti3Sb", "space_group": "Pm-3m", "property": "magnetic ground state among collinear orders", "method": {"name": "r²SCAN", "program": "dft", "known_error": "On metals with no moment on V to Ni or in an f shell in our tests, it told rightly whether a magnet has a net moment or is an antiferromagnet in 4 of 7, gave moments to 7 of 18 that have no magnetic order, and made weak magnets' moments several times too large. Its competing phases and elements may have used any of our builds. Put on one zero, their energies agreed within 0.13 meV per atom in nine of ten, but about one magnetic run in fifty ended in another state."}, "notes": ["The moments are spins alone, and a site's is that within a sphere whose radius is about 0.4 of its atom's shortest bond.", "The values with spin–orbit coupling rest on a further run, with no atom moved and the spins started along c. All the others leave it out.", "r²SCAN can give a metal moments that are too large, or that the real one lacks, and can choose the wrong order."], "caution": "Some of these results are doubtful; see the notes after them.", "structure": {"cell": {"a": 4.153}, "sites": [["Ti", "3c", 0, 0.5, 0.5], ["Sb", "1a", 0, 0, 0]], "relaxed_in": "r²SCAN", "starting_structure": "a calculated one from the Open Quantum Materials Database"}, "values": {"magnetic_order": "antiferromagnetic", "kind_of_order_is_decided_in_this_method": true, "net_moment_μB_per_formula_unit": 0.0, "site_moments_μB": {"Ti": [0.54, -0.54]}, "with_spin_orbit": {"sizes_of_spin_moments_μB": {"Ti": 0.54}}, "without_it_on_the_same_k_points": {"sizes_of_spin_moments_μB": {"Ti": 0.54}}, "list_of_orders": [{"order": "the ground state's order (spins opposed in half of the Ti–Ti pairs at 2.93 Å and all of the bridged Ti–Ti pairs at 4.14 Å)", "energy_meV_per_magnetic_atom": -11.9}, {"order": "parallel spins (0.1 μB on Ti)", "energy_meV_per_magnetic_atom": 0}, {"order": "spins opposed in none of the Ti–Ti pairs at 2.93 Å and half of the bridged Ti–Ti pairs at 4.14 Å (0.2 μB on only 2/3 of the Ti)", "energy_meV_per_magnetic_atom": 0.2}]}, "ground_state": {"method": "r²SCAN", "program": "dft", "energy_above_hull_meV_per_atom": 43}, "notes_on_the_results": {"notes": ["By their coarse meshes of k-points, the list's energies can be several meV off.", "The crystal lies 43 meV per atom above another structure of this formula, a measured one (COD 1531827) in space group Pm-3n.", "Spins are opposed in half of the Ti–Ti pairs at 2.94 Å and in all at 4.15 Å. The spins form alternating (111) layers, 2.4 Å apart.", "This is the lowest state found from six collinear starts. The list's distances and energies, per Ti, are from rougher runs with fewer k-points, on the structure relaxed from parallel spins. With the two compared states relaxed and with the full k-points, this state lies 13.6 meV per Ti below parallel spins. The list leaves out the state without moments, which lies at +1.9.", "In its magnetic order, a distortion strains the crystal by up to 0.4%, which is averaged out in the structure that is given."]}}